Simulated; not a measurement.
{"film": "silicon-rich hydrogenated amorphous silicon nitride (SiN:H) with 13% H", "gas": "N₂", "method": "Plane-wave PAW DFT in VASP 6.6.1, at Γ, in fixed periodic cells with one neutral molecule or atom of the gas. The learned potential PET-MAD-S 1.6, with D3, proposed the sites and paths, and chose the optimiser's steps. Any structure here was then relaxed on r²SCAN+rVV10's own forces, with a cutoff of 400 eV and VASP's standard PAW datasets for most non-metals. Those settings also gave the vibrations, and leave multiple bonds such as N₂'s about 1% too long. Energies are single points at those structures, with more accurate datasets and a cutoff of 600 eV, in r²SCAN+rVV10, rev-vdW-DF2, PBE0-D3(BJ) and r²SCAN. The last lacks long-range dispersion, and any of them may prefer another site or path than the first's. Spin is assumed to be absent. Energies have no zero-point or thermal term, unless they say so.", "cells": "The film is modelled by 5 periodic cells, with no surface, which were chosen from 12 for a low energy and a wide gap. Each was built from chosen groups, with no dangling bond, by Wooten, Winer and Weaire's bond switching on our own rough springs, at a chosen 2.6 g/cm³, so its chemistry is assumed, and a deposited film has more defects. The learned potential PET-MAD-S 1.6 then relaxed each, with or without a brief anneal, and kept whichever of 50 or more local disturbances lowered it, and r²SCAN+rVV10 relaxed it to zero stress. This case tried 5 of them, with their atoms relaxed again in VASP.", "check_against_measurements": "This case has no verdict of its own. r²SCAN+rVV10's medians, with zero-point energy, were compared with measurements by marks that were set beforehand. For He, Ne, H₂, O₂, Ar and N₂ in plain, melt-quenched amorphous SiO₂ they're 0.07 eV from silica glass's heats of solution on average, and five bind too strongly. That passes the mark of 0.1 eV, but is 64% of their mean size, so it shows little more than that they're small. SiO₂ of ordinary density that was built by bond switching does the same.", "known_errors": "These are in r²SCAN+rVV10, with percentages of the values' mean size. A case's cells scatter by 0.12 eV (33%) on average, as a standard deviation, so a median of five is itself rough. In cells of 22 films, nearly all of light elements, eight k-points, relaxing at the final settings, or single points in a second code (our DFT code) each moved the value by at most 0.006 eV (under 2%) on average, as did eight copies of the cell with one molecule, in the learned potential. A harder search from another seed found a site more than 0.05 eV lower in 1 of 30 cells, by 0.38 eV (57% of that one).", "film_alone": {"atoms_in_a_cell": {"Si": 52, "N": 56, "H": 16}, "density_g_per_cm3": 2.62, "median_gap_at_Γ_eV": {"r²SCAN+rVV10": 2.65, "rev-vdW-DF2": 2.35, "PBE0-D3(BJ)": 4.08, "r²SCAN": 2.67}}, "definitions": "A cell's energy of solution is that of moving one molecule or atom from the vacuum to the lowest site found in that cell, and is negative where it binds. The gas has to stay whole, with no new covalent bond, though it may bind to a metal's ion, and H₂O, NH₃, HF and H₂ to any cation. The potential relaxed it from dozens of starts in each cell, and r²SCAN+rVV10 from the lowest few of those. A real film also has rare sites that cells so small lack, which could hold the first of a gas more tightly. The gas's vibrations are harmonic, with the film held. One whose force constant is negative or under 0.05 eV/Å² is listed as soft, and is raised to that wherever it's used. The film's strain energy is that of its atoms as they stand, with the gas taken away, minus the relaxed film's. Two of the film's atoms count as bonded up to 0.33 Å beyond their covalent radii's sum, but not a metal to a metal, Si or Ge, nor two cations that only share an edge. A bond is listed as broken or made only if their distance also changes by more than 0.5 Å.", "cells_with_a_value": 5, "doubts": ["Some of these results are doubtful; see the notes after them."], "free_gas_in_r²SCAN+rVV10": {"bonds_Å": [1.111], "wavenumbers_per_cm": [2500]}, "median_energy_of_solution_eV": {"r²SCAN+rVV10": -0.01, "rev-vdW-DF2": 0.04, "PBE0-D3(BJ)": -0.04, "r²SCAN": 0.31}, "methods_with_dispersion_agree": {"on_the_sign": false, "spread_eV": 0.08}, "r²SCAN+rVV10's_median_with_the_gas's_zero-point_energy_eV": 0.03, "by_cell": {"cell 1": {"energy_above_the_free_gas_eV": {"r²SCAN+rVV10": -0.21, "rev-vdW-DF2": -0.15, "PBE0-D3(BJ)": -0.23, "r²SCAN": 0.09}, "r²SCAN+rVV10": {"zero-point_energy_above_the_free_gas's_eV": 0.04, "gas's_wavenumbers_per_cm": [90, 90, 120, 150, 180, 2480], "gas's_bonds_Å": [1.113], "nearest_contacts_Å": "N···H 2.44, N···H 2.62, N···H 2.77, N···H 2.83, N···H 2.86, N···N 3.00", "gas's_Bader_charge": -0.06, "from_its_centre_to_the_untouched_film's_nearest_atom_Å": 2.54, "film's_largest_move_Å": "H 0.10", "film's_strain_energy_eV": 0.02, "film's_bonds_changed": "none", "gas's_atoms_from_its_centre_Å": "N 0.04 0.23 0.51; N -0.04 -0.23 -0.51", "film's_atoms_within_4_Å_of_that_centre": "H -1.05 1.53 -1.86; H -1.85 -1.71 1.45; H 1.59 1.50 -2.05; H -1.76 0.61 2.37; N 0.66 -3.11 0.00; N 1.97 2.52 0.36; H -0.89 0.16 -3.11; N -1.92 -2.62 -0.89; Si -1.25 -2.18 -2.49; N 0.39 -2.15 2.79; Si 1.78 2.77 -1.33; Si 1.41 -2.86 1.56; Si 3.30 1.38 0.62; N 2.81 -1.89 1.32; N 3.59 0.08 -0.61; N 2.95 0.70 2.15; N -1.35 -0.70 -3.41; N 0.56 0.54 3.66; Si -1.24 -2.61 2.46; Si -1.17 2.97 -2.09; N 0.41 -2.72 -2.74; Si -0.96 -3.77 -0.05; Si -1.10 1.04 3.62; Si 1.46 -3.39 -1.49"}}, "cell 2": {"energy_above_the_free_gas_eV": {"r²SCAN+rVV10": 0.1, "rev-vdW-DF2": 0.17, "PBE0-D3(BJ)": 0.06, "r²SCAN": 0.42}, "r²SCAN+rVV10": {"zero-point_energy_above_the_free_gas's_eV": 0.05, "gas's_wavenumbers_per_cm": [100, 160, 180, 200, 210, 2460], "gas's_bonds_Å": [1.113], "nearest_contacts_Å": "N···H 2.14, N···H 2.32, N···H 2.35, N···H 2.40, N···H 2.66, N···N 2.71", "gas's_Bader_charge": -0.07, "from_its_centre_to_the_untouched_film's_nearest_atom_Å": 2.24, "film's_largest_move_Å": "H 0.21", "film's_strain_energy_eV": 0.07, "film's_bonds_changed": "none", "gas's_atoms_from_its_centre_Å": "N -0.31 0.44 0.14; N 0.31 -0.44 -0.14", "film's_atoms_within_4_Å_of_that_centre": "H -0.38 0.79 2.25; H -0.47 2.11 -1.45; H 2.57 0.00 -0.65; H -1.02 -1.91 1.64; H 1.39 -1.83 1.48; N -1.62 -1.56 -1.68; H 1.99 2.21 0.54; N 0.41 0.94 2.88; N 0.26 2.83 -1.44; N 1.34 2.84 1.03; N 0.46 -0.71 -3.40; Si -1.24 -0.81 -3.18; Si -3.41 1.00 0.13; Si -3.22 -1.02 -1.18; Si 3.05 -0.34 -2.00; Si -1.86 -2.98 1.08; N -3.15 0.64 1.82; N -2.73 2.56 -0.34; Si 0.34 3.75 -0.02; N -1.91 0.76 -3.17; Si 1.07 2.53 2.67; H 1.57 -3.49 -0.20; Si -1.33 -3.25 -1.72"}}, "cell 3": {"energy_above_the_free_gas_eV": {"r²SCAN+rVV10": -0.16, "rev-vdW-DF2": -0.14, "PBE0-D3(BJ)": -0.18, "r²SCAN": 0.11}, "r²SCAN+rVV10": {"zero-point_energy_above_the_free_gas's_eV": 0.03, "gas's_wavenumbers_per_cm": [60, 70, 90, 140, 170, 2470], "gas's_bonds_Å": [1.113], "nearest_contacts_Å": "N···H 2.46, N···H 2.53, N···H 2.58, N···H 2.82, N···H 2.86, N···N 3.06", "gas's_Bader_charge": -0.04, "from_its_centre_to_the_untouched_film's_nearest_atom_Å": 2.36, "film's_largest_move_Å": "H 0.19", "film's_strain_energy_eV": 0.04, "film's_bonds_changed": "none", "gas's_atoms_from_its_centre_Å": "N 0.40 0.31 0.22; N -0.40 -0.31 -0.22", "film's_atoms_within_4_Å_of_that_centre": "H 0.28 -1.76 1.80; H -0.71 0.99 -2.29; H -2.92 -0.25 -0.02; H -1.15 2.65 0.52; H 0.77 -2.08 -2.14; N 0.65 2.95 -1.32; Si 0.10 3.41 0.29; Si 1.56 -1.91 2.54; Si -0.38 2.40 -2.64; N 3.61 -0.10 0.58; N -3.82 -0.21 -0.49; N 1.09 3.28 1.71; Si 1.91 -2.95 -1.78; N 3.33 0.50 -2.09"}}, "cell 4": {"energy_above_the_free_gas_eV": {"r²SCAN+rVV10": 0.27, "rev-vdW-DF2": 0.35, "PBE0-D3(BJ)": 0.2, "r²SCAN": 0.57}, "r²SCAN+rVV10": {"zero-point_energy_above_the_free_gas's_eV": 0.05, "gas's_wavenumbers_per_cm": [70, 130, 180, 200, 210, 2460], "gas's_bonds_Å": [1.114], "nearest_contacts_Å": "N···H 2.23, N···H 2.23, N···H 2.41, N···H 2.53, N···N 2.91, N···N 2.99", "gas's_Bader_charge": -0.07, "from_its_centre_to_the_untouched_film's_nearest_atom_Å": 2.09, "film's_largest_move_Å": "H 0.61", "film's_strain_energy_eV": 0.18, "film's_bonds_changed": "none", "gas's_atoms_from_its_centre_Å": "N 0.42 -0.07 0.36; N -0.42 0.07 -0.36", "film's_atoms_within_4_Å_of_that_centre": "H 0.91 -0.61 -2.01; H 0.79 2.01 1.08; H -1.03 -2.38 -0.28; H -2.66 0.22 0.53; N -1.64 2.57 0.75; N -0.23 -0.72 3.12; Si -2.61 1.29 1.56; Si 1.76 -1.71 -2.43; Si 1.57 3.05 0.43; N 1.59 -2.46 2.04; H -3.38 1.05 -0.86; H 0.55 1.78 3.15; Si 0.96 0.44 3.57; Si -1.83 -0.09 3.36; N 3.10 -1.86 -1.37; Si 3.81 -0.72 -0.13; Si -2.15 -3.09 -0.95; Si -2.25 3.07 -0.82; Si 2.96 -1.35 2.18; Si 0.30 -2.34 3.21"}}, "cell 5": {"energy_above_the_free_gas_eV": {"r²SCAN+rVV10": -0.01, "rev-vdW-DF2": 0.04, "PBE0-D3(BJ)": -0.04, "r²SCAN": 0.31}, "r²SCAN+rVV10": {"zero-point_energy_above_the_free_gas's_eV": 0.04, "gas's_wavenumbers_per_cm": [70, 120, 130, 180, 220, 2450], "gas's_bonds_Å": [1.115], "nearest_contacts_Å": "N···H 2.32, N···H 2.62, N···H 2.65, N···H 2.81, N···N 2.90, N···N 2.99", "gas's_Bader_charge": -0.07, "from_its_centre_to_the_untouched_film's_nearest_atom_Å": 2.39, "film's_largest_move_Å": "H 0.20", "film's_strain_energy_eV": 0.05, "film's_bonds_changed": "none", "gas's_atoms_from_its_centre_Å": "N -0.26 0.13 0.47; N 0.26 -0.13 -0.47", "film's_atoms_within_4_Å_of_that_centre": "H -0.28 -1.71 1.88; H -1.53 -0.27 -2.39; H 1.83 -2.14 1.13; N 1.34 2.48 -1.15; H 0.70 -2.06 -2.23; N 1.44 2.21 1.80; Si -1.16 -2.73 1.26; H 2.67 -1.28 -1.35; Si 0.96 3.16 0.39; N -0.12 -3.34 -0.07; N -2.51 2.07 0.89; N 3.25 0.91 0.01; N -1.46 2.77 -1.37; Si -3.13 -1.64 0.09; Si 0.03 2.78 -2.22; H -1.03 0.68 3.34; Si -1.44 3.26 0.27; Si -2.56 -1.31 -2.20; Si -0.21 -3.14 -1.82; Si 2.92 1.34 1.74; Si 2.94 1.91 -1.52; N 0.12 1.66 -3.48; Si 1.47 -3.50 0.71; H -1.93 -1.46 3.02; Si 3.78 -0.62 -0.62"}}}, "notes_on_the_results": {"doubts": ["The gas broke up or bonded to the film in 130 of the learned potential's 1004 relaxations to a site. Those runs are left out. Many starts force it into tight places, so that share isn't a likelihood. Such a reaction could hold it more tightly, or carry it through in another form."]}, "run_times": ["r²SCAN+rVV10 relaxation and vibrations of the free gas, in VASP (2 atoms): 443 s on 16 vCPUs (Intel Xeon).", "single points in r²SCAN+rVV10, then rev-vdW-DF2, then r²SCAN, then PBE0-D3(BJ), in VASP, 14 runs (2 to 126 atoms): 156 to 2,169 s each on 16 vCPUs (AMD EPYC, Intel Xeon).", "r²SCAN+rVV10 relaxation of the film alone, in VASP, 8 runs (124 atoms): 188 to 498 s each on 16 vCPUs (AMD EPYC, Intel Xeon).", "the search for sites and paths with the learned potential PET-MAD-S 1.6, 5 runs (126 atoms): 1,613 to 3,910 s each on 16 vCPUs (AMD EPYC, Intel Xeon).", "r²SCAN+rVV10 relaxation of the gas at a site, in VASP, 11 runs (126 atoms): 242 to 579 s each on 16 vCPUs (AMD EPYC, Intel Xeon).", "single points in r²SCAN+rVV10, in VASP, 8 runs (124 atoms): 206 to 322 s each on 16 vCPUs (AMD EPYC, Intel Xeon).", "r²SCAN+rVV10 vibrations of the gas in the held film, in VASP, 8 runs (126 atoms): 620 to 1,331 s each on 16 vCPUs (AMD EPYC, Intel Xeon).", "r²SCAN+rVV10 search for the saddle at a top, in VASP, 5 runs (126 atoms): 533 to 830 s each on 16 vCPUs (AMD EPYC, Intel Xeon).", "r²SCAN+rVV10 relaxations from both sides of the highest top, in VASP, 3 runs (126 atoms): 1,408 to 2,577 s each on 16 vCPUs (AMD EPYC)."]}